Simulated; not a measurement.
{"formula": "Li2CaHfSe4", "space_group": "P2/m", "property": "refractive index and optical absorption", "method": {"name": "r²SCAN by independent particles, moved to HSE06's gap, without excitons, local fields, phonons or spin–orbit coupling", "program": "dft", "known_error": "In our tests on 54 crystals with direct gaps over 1.2 eV, it missed the refractive index measured below the gap by 3% on average, while Abbe numbers were about a quarter too high, and absorption near the edge was often only half the measured."}, "notes": ["The onsets share the error of HSE06's gap. In our tests on 150 semiconductors to which it gave 1 to 4 eV, HSE06 missed the measured gap by 0.3 eV on average, and was up to about 1 eV too narrow in ionic ones.", "The remaining notes are on the crystal's structure and ground state.", "The gap in r²SCAN is typically 20 to 30% too narrow, by our tests.", "With spin–orbit coupling a gap in r²SCAN is usually too narrow, so it needn't be nearer the real one than the gap without."], "caution": "Some of these results are doubtful; see the notes after them.", "structure": {"cell": {"a": 6.796, "b": 3.943, "c": 6.952, "beta": 109.02}, "sites": [["Li", "1a", 0, 0, 0], ["Li", "1f", 0, 0.5, 0.5], ["Ca", "1e", 0.5, 0.5, 0], ["Hf", "1g", 0.5, 0, 0.5], ["Se", "2m", 0.2517, 0, 0.7267], ["Se", "2n", 0.257, 0.5, 0.2712]], "relaxed_in": "r²SCAN", "starting_structure": "a calculated one from the Alexandria database"}, "values": {"refractive_index_at_long_wavelengths": 2.58, "electronic_permittivity": 6.68, "refractive_index_at_589_nm": 2.81, "refractive_index_at_589_nm_by_polarisation": {"at 47° from a": 2.65, "along b": 2.87, "at 28° from c": 2.92}, "birefringence_at_long_wavelengths": 0.19, "birefringence_at_589_nm": 0.265, "abbe_number": null, "onset_of_direct_absorption_at_1_per_μm_eV": 1.74, "onset_above_band_gap_eV": 0.18, "onset_of_direct_absorption_at_10_per_μm_eV": 3.13, "direct_absorption_at_589_nm_per_μm": 1.9, "efficiency_of_an_ideal_solar_cell_0.5_μm_thick_by_direct_absorption_percent": 22.9}, "ground_state": {"method": "r²SCAN", "program": "dft", "energy_above_hull_meV_per_atom": 49, "magnetic_order": "none"}, "notes_on_the_results": {"notes": ["Every transition is moved up by 0.43 eV, which makes the least direct gap 1.56 eV, as in HSE06. That is also its band gap.", "The transition across r²SCAN's least direct gap, at Γ, is weak: its Kane energy 2|p|²/m is 0.26 eV, as a mean over polarisations. The first transition at that point whose mean Kane energy is 1 eV or more lies 1.61 eV higher.", "Some polarisation reaches 1 per μm at 1.60 eV, and at 3.14 eV all of them do, a spread of 1.55 eV. The first polarisation lies along b and the last at 31° from a, 90° apart.", "Up to 9 eV, the mean ε₂, smoothed by 0.1 eV, has peaks of 0.53 at 2.2 eV, 12 at 3.5 eV and 8.4 at 6.4 eV.", "Light of 589 nm lies above the direct gap, so the index there is the real part of a complex one, which we haven't tested and which can change fast with the wavelength. The mean index rises by 0.1760 from 656 to 486 nm, for an Abbe number of 10.3, which doesn't count, since the crystal absorbs at or near those wavelengths.", "Sunlight (AM1.5G) offers 27.1 mA/cm² above the band gap of 1.56 eV, of which a film 500 nm thick on a mirror, with no reflection at its front, absorbs 19.9. With only the radiative loss of a perfect absorber with that gap, a film's efficiency would be 22.9%.", "Spin–orbit coupling, which is left out, narrows the least direct gap by 0.13 eV, and may move the onsets by as much."]}, "run_times": {"this_property": ["HSE06 single point with band energies (8 atoms, 96 k-points, bands at 3 k-points): 33 s on 16 vCPUs (Intel Xeon).", "r²SCAN single point with independent-particle optics (8 atoms, 96 k-points, 24-point k-mesh for the optics, 97 bands, k·p interpolation between the k-points): 78 s on 4 vCPUs (Intel Xeon).", "r²SCAN single point with independent-particle optics (8 atoms, 96 k-points, 1 k-point for the optics, 23 empty bands): 29 s on 4 vCPUs (Intel Xeon).", "Together these used 16 vCPU-minutes."]}}